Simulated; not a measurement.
{"formula": "La2MgZnS5", "space_group": "Cmc2_1", "property": "orbital make-up of the electronic states", "method": {"name": "r²SCAN, with Löwdin's projections of the states", "program": "our DFT code", "known_error": "In our tests on 61 crystals, our DFT code and VASP agreed within 0.05 eV on a centre and 1 point on a share nine times in ten, but another choice of orbitals often changes a share by 10 to 60% of itself, and typically moves a centre by 0.1 eV, or by 0.3 for an early metal's d and 0.7 for a metal's p."}, "notes": ["Our DFT code projects the states on free atoms' orbitals, made orthogonal by Löwdin's method, and our own script averages over energy, so counts and shares are approximate.", "A shell's centre is the mean energy of the middle 80% of its filled states, over all its element's atoms, and its marks are the means around their 10% and 90% points. Its count includes its share of the bonds, so a formally empty shell has one too.", "In our tests against measurement (in arXiv:1505.05245 and arXiv:2007.11150), r²SCAN put the d states of Zn and Cd 1.6 to 3.2 eV too high.", "The shares of the highest filled and the lowest empty state are means over any states that are degenerate with them. Those within 0.3 eV can differ, since a flatter band nearby can outweigh that state.", "The rest of the states lies in shells that aren't named, such as most elements' outer s, or in no orbital, as between the atoms. Most metals' empty p shells aren't projected on, so their neighbours' counts and shares take in part of that weight.", "The d shell of La is wide enough to take in part of the neighbours' states, so its weight in the filled states can be too high.", "The f shell of La is empty in the free atom, so its count is mixed in from other states, and its weight in the filled states depends much on the projection.", "r²SCAN puts the empty f levels of La too low, so their share of the lowest empty states can be too high.", "The remaining notes are on the crystal's structure and ground state.", "The gap in r²SCAN is typically 20 to 30% too narrow, by our tests."], "values": {"filled_shells": {"La 5d": {"electrons_per_atom": 1.8, "centre_eV": null, "lower_mark_eV": null, "upper_mark_eV": -1.2}, "La 4f": {"electrons_per_atom": 0.2, "centre_eV": -1.68, "lower_mark_eV": -4.6, "upper_mark_eV": -0.7}, "Zn 3d": {"electrons_per_atom": 10.0, "centre_eV": -6.25, "lower_mark_eV": -6.5, "upper_mark_eV": -5.5}, "S 3p": {"electrons_per_atom": 5.0, "centre_eV": -2.18, "lower_mark_eV": -4.3, "upper_mark_eV": -0.8}}, "shares_within_0.3_eV_of_the_valence_band_top_percent": {"S 3p": 90, "La 5d": 3, "La 4f": 2, "Zn 3d": 2, "the rest": 3}, "shares_within_0.3_eV_of_the_conduction_band_bottom_percent": {"La 5d": 70, "S 3p": 12, "La 4f": 10, "the rest": 8}, "shares_of_the_highest_filled_state_percent": {"S 3p": 94, "La 5d": 1, "Zn 3d": 1, "La 4f": 1, "the rest": 2}, "shares_of_the_lowest_empty_state_percent": {"La 5d": 71, "S 3p": 14, "La 4f": 7, "the rest": 8}}, "structure": {"cell": {"a": 3.962, "b": 16.786, "c": 11.634}, "sites": [["La", "4a", 0, 0.1153, 0], ["La", "4a", 0, 0.1325, 0.3841], ["Mg", "4a", 0, 0.2045, 0.6759], ["Zn", "4a", 0, 0.4448, 0.2333], ["S", "4a", 0, 0.0493, 0.6332], ["S", "4a", 0, 0.2888, 0.0263], ["S", "4a", 0, 0.3123, 0.3279], ["S", "4a", 0, 0.3547, 0.687], ["S", "4a", 0, 0.4968, 0.9119]], "relaxed_in": "r²SCAN", "starting_structure": "a calculated one from the Alexandria database"}, "ground_state": {"method": "r²SCAN", "program": "our DFT code", "energy_above_hull_meV_per_atom": 15, "magnetic_order": "none"}, "notes_on_the_results": {"notes": ["Part of La 5d lies far down, among the s bands, which pull its lower mark down to −11.9 eV, and can pull its centre too, which comes out at −3.70 eV, so neither is given as a value.", "Energies are from the valence-band top, and states are counted down to −12 eV, or −17 for La 5d, Zn 3d and S 3p. A shell may have gaps between its marks, so its centre is a mean and needn't be a level. Weight in a distant band can pull a mark far out, and the centre too."]}, "run_times": {"this_property": ["Our DFT code, r²SCAN single point with density of states (18 atoms, 147 k-points, 1,125-point k-mesh for the density of states): 1.8 min on 16 vCPUs (AMD EPYC)."]}}